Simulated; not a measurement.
{"formula": "Cu2CoSnS4", "space_group": "I-42m", "property": "band gap and magnetic moments under pressure", "method": {"name": "r²SCAN, from cells of slightly less and more volume with the shape and atoms relaxed, at 0 K", "program": "dft", "known_error": "In our tests of r²SCAN on nine mostly stiff crystals without moments, the gap's dE/d ln V was on average 1.0 eV from the measured one and its dE/dP 7 meV per GPa, though a soft crystal's error per GPa can be many times that, and those tests say nothing of a magnet's slopes."}, "notes": ["The slopes leave out spin–orbit coupling, which can change them.", "The remaining notes are on the crystal's structure and ground state.", "r²SCAN can choose the wrong magnetic order, or give one to a crystal that really has none."], "caution": "Some of these results are doubtful; see the notes after them.", "values": {"gap_slope_with_pressure_meV_per_GPa": -0.5, "gap_slope_with_log_volume_eV": 0.04, "least_direct_gap_slope_with_log_volume_eV": null, "log_moment_slope_with_log_volume": 0.23, "hydrostatic_bulk_modulus_GPa": 77.8}, "structure": {"cell": {"a": 5.382, "c": 10.712}, "sites": [["Cu", "4d", 0, 0.5, 0.25], ["Co", "2a", 0, 0, 0], ["Sn", "2b", 0, 0, 0.5], ["S", "8i", 0.2369, 0.2369, 0.1315]], "relaxed_in": "r²SCAN", "starting_structure": "a measured one from the Crystallography Open Database"}, "ground_state": {"method": "r²SCAN", "program": "dft", "energy_above_hull_meV_per_atom": 0, "band_gap_eV": 0.69, "band_gap_with_spin_orbit_eV": 0.69, "magnetic_order": "antiferromagnetic"}, "notes_on_the_results": {"notes": ["With 2% less and more volume (steps of 0.02 in ln V), and the shape and atoms relaxed, in the same magnetic order, the pressure changes by +1.63 and −1.48 GPa, which is a bulk modulus of 77.8 GPa. Each 1% of volume changes a by 0.32% and c by 0.37%.", "The r²SCAN gap changes by −3 meV when squeezed and by −1 meV when stretched, so dE/d ln V is 0.04 eV and dE/dP is −0.5 meV per GPa. The two sides differ, so that slope is rough.", "The least direct gap changes by 0 meV when squeezed and by −20 meV when stretched. Those make no single slope. The squeezed side alone gives a dE/d ln V of −0.01 eV and the stretched side −1.02, and neither counts as a result.", "The integral of the spin density's size, which is 0.35 μB per atom, changes by −0.49% when squeezed and by +0.44% when stretched, so d ln m/d ln V is 0.23.", "A slope of under 1 eV in the volume is within the method's error, so even its sign is unsure.", "The remaining notes are on the crystal's structure and ground state.", "Without a U, the gap in r²SCAN of a compound with moments on an open d shell can be several times too narrow."]}, "run_times": {"this_property": ["r²SCAN relaxation in a fixed cell, 7 runs (16 atoms, 128 k-points, spin-polarised): from 26 s (2 steps) to 50 s (4 steps) on 16 vCPUs (AMD EPYC), summing to 4.8 min.", "r²SCAN single point with band energies, 3 runs (16 atoms, 128 k-points, spin-polarised): from 30 s (bands at 41 k-points) to 34 s (bands at 51 k-points) on 16 vCPUs (AMD EPYC), summing to 96 s.", "Together these used 1.7 vCPU-hours."]}}